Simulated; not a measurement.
{"formula": "FePd", "space_group": "P4/mmm", "property": "magnetic moments under pressure", "method": {"name": "r²SCAN, from cells of slightly less and more volume with the shape and atoms relaxed, at 0 K", "program": "dft", "known_error": "In our tests of r²SCAN on three strongly magnetic metals, the net moment's fall with pressure was within 12% of the measured one in two of them, but three times too small in YFe₂, and in 29 crystals whose d ln m/d ln V was 1 or more, another meta-GGA found no magnetic order in half, and typically differed by a factor of two in the rest."}, "notes": ["The remaining notes are on the crystal's structure and ground state.", "r²SCAN puts the magnetic metals Cr, Fe and Co too low in energy beside many of their compounds, so one that has been made can seem unstable, most of all where that element is among its competing phases.", "r²SCAN can give a metal moments that are too large, or that the real one lacks, and can choose the wrong order."], "values": {"log_moment_slope_with_log_volume": 0.3, "hydrostatic_bulk_modulus_GPa": 179}, "structure": {"cell": {"a": 2.706, "c": 3.738}, "sites": [["Fe", "1a", 0, 0, 0], ["Pd", "1d", 0.5, 0.5, 0.5]], "relaxed_in": "r²SCAN", "starting_structure": "a calculated one from the Materials Project"}, "ground_state": {"method": "r²SCAN", "program": "dft", "energy_above_hull_meV_per_atom": 3, "magnetic_order": "ferromagnetic"}, "notes_on_the_results": {"notes": ["With 2% less and more volume (steps of 0.02 in ln V), and the shape and atoms relaxed, in the same magnetic order, the pressure changes by +3.76 and −3.41 GPa, which is a bulk modulus of 179 GPa. Each 1% of volume changes a by 0.35% and c by 0.30%.", "The integral of the spin density's size, which is 1.93 μB per atom, changes by −0.63% when squeezed and by +0.58% when stretched, so d ln m/d ln V is 0.30. The net moment changes by −0.019 and +0.017 μB per formula unit."]}, "run_times": {"this_property": ["r²SCAN relaxation in a fixed cell, 5 runs (2 atoms, 7,514 k-points, spin-polarised, 1 step): 12 to 19 s each on 16 vCPUs, summing to 81 s."]}}